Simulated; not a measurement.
{"formula": "Ta8Nb2Au", "space_group": "C2/m", "property": "relaxed structure and formation energy", "method": {"name": "r²SCAN", "program": "our DFT code", "known_error": "On alloys and other crystals with few anions or none in our tests, it missed measured formation enthalpies by 0.05 eV per atom and volumes by 1.5% on average. Its competing phases and elements may have used any of our builds. Put on one zero, their energies agreed within 0.13 meV per atom in nine of ten, but about one magnetic run in fifty ended in another state."}, "notes": ["A learned potential took the relaxation's first steps, and DFT finished it. No distortion of lower symmetry was looked for, except any that an order of spins or orbitals brings, so the crystal may be unstable against one.", "The values with spin–orbit coupling rest on a further run, with no atom moved. All the others leave it out. In our tests on six compounds, our DFT code and VASP differed by 0.01 eV per atom on average in the coupling's effect on the formation energy.", "The hull is built from a list of measured and predicted phases of these elements, in the same method. Most of those were relaxed by a learned potential and then loosely by DFT, which in a few left the potential's cell as it was.", "In our tests the cohesive energies of 22 transition metals missed by 0.4 eV per atom on average, and a compound carries its elements' errors in proportion.", "The states at the Fermi level are averaged over about 0.1 eV.", "A label such as Ta1 counts that element's sites, in the structure's order.", "The formation energy is relative to bcc Ta, bcc Nb and fcc Au.", "Our list of phases has no other structure of this formula, so none was compared."], "values": {"formation_energy_eV_per_atom": -0.043, "energy_above_hull_meV_per_atom": 15, "cohesive_energy_eV_per_atom": 7.31, "band_gap_eV": 0.0, "states_at_fermi_level_per_eV_per_atom": 0.81, "unenhanced_sommerfeld_coefficient_mJ_per_K2_per_mol_of_atoms": 1.91, "density_g_per_cm3": 15.44, "volume_Å3_per_atom": 17.89, "magnetic_order": "none", "formation_energy_with_spin_orbit_eV_per_atom": -0.053, "band_gap_with_spin_orbit_eV": 0.0, "states_at_fermi_level_with_spin_orbit_per_eV_per_atom": 0.83, "dimensions_of_bonding": 3, "is_polar": false, "nearest_neighbours_Å": {"Ta–Ta": 2.82, "Ta–Nb": 2.84, "Ta–Au": 2.89}, "neighbours": {"Ta1": "10 Ta (6 at 2.82 to 2.87 and 4 at 3.28 to 3.34 Å), 3 Nb (2 at 2.84 and 1 at 3.29 Å) and 1 Au at 3.26 Å", "Ta2": "10 Ta at 2.84 to 3.34 Å, 3 Nb (2 at 2.84 and 1 at 3.28 Å) and 1 Au at 3.29 Å", "Ta3": "3 Nb (2 at 2.84 and 1 at 3.25 Å), 9 Ta (4 at 2.84 to 2.87 and 5 at 3.21 to 3.34 Å) and 2 Au at 2.89 Å", "Ta4": "11 Ta at 2.82 to 3.34 Å, 2 Au at 2.89 Å and 1 Nb at 3.24 Å", "Nb": "10 Ta (6 at 2.84 and 4 at 3.24 to 3.29 Å) and 4 Nb (2 at 2.86 and 2 at 3.34 Å)", "Au": "12 Ta (8 at 2.89, 2 at 3.26 and 2 at 3.29 Å) and 2 Au at 3.34 Å"}, "lowest_mixture_of_other_formulas": [{"formula": "Ta8Au", "space_group": "I4/mmm", "share_of_atoms": 0.409, "formation_energy_eV_per_atom": -0.062, "structure_is_from": "Alexandria"}, {"formula": "Ta", "space_group": "P-42_1m", "share_of_atoms": 0.348, "formation_energy_eV_per_atom": -0.01, "lies_below_the_elements_reference": true, "structure_is_from": "the Materials Project"}, {"formula": "TaNb12Au3", "space_group": "Pmmm", "share_of_atoms": 0.242, "formation_energy_eV_per_atom": -0.121, "structure_is_by_analogy": true}], "energy_above_that_mixture_meV_per_atom": 15}, "structure": {"cell": {"a": 16.692, "b": 3.342, "c": 7.315, "beta": 105.28}, "sites": [["Ta", "4i", 0.0908, 0, 0.4533], ["Ta", "4i", 0.1827, 0, 0.909], ["Ta", "4i", 0.3608, 0, 0.8178], ["Ta", "4i", 0.4549, 0, 0.2795], ["Nb", "4i", 0.2741, 0, 0.3649], ["Au", "2a", 0, 0, 0]], "relaxed_in": "r²SCAN", "before_relaxation": {"source": "a calculated one from the Alexandria database", "space_group": "C2/m", "cell": {"a": 16.787, "b": 3.354, "c": 7.348, "beta": 105.26}, "sites": [["Ta", "4i", 0.0906, 0, 0.4525], ["Ta", "4i", 0.1828, 0, 0.909], ["Ta", "4i", 0.3607, 0, 0.8177], ["Ta", "4i", 0.4545, 0, 0.2802], ["Nb", "4i", 0.2741, 0, 0.3651], ["Au", "2a", 0, 0, 0]]}}, "notes_on_the_results": {"notes": ["No lower state came from starting with parallel or opposed spins."]}, "run_times": {"relaxation_and_ground_state": ["The learned potential PET-MAD, first guess at the structure, which DFT may not use (11 atoms): 15 s on 4 vCPUs (AMD EPYC).", "Our DFT code, r²SCAN single point, 2 runs (11 atoms): 16 s (60 k-points, spin-polarised) and 19 s (192 k-points, light settings) on 4 vCPUs (AMD EPYC).", "Our DFT code, r²SCAN single point, 20 runs (11 atoms): from 9 s to 17 s (both of those: 192 k-points, spin-polarised, light settings) on 16 vCPUs (AMD EPYC), summing to 4.1 min.", "Our DFT code, r²SCAN relaxation (11 atoms, 225 k-points, 6 steps): 20 s on 16 vCPUs (AMD EPYC).", "Our DFT code, r²SCAN single point with band energies (11 atoms, 240 k-points, bands at 386 k-points): 17 s on 16 vCPUs (AMD EPYC).", "Our DFT code, r²SCAN single point with density of states (11 atoms, 96 k-points, 768-point k-mesh for the density of states): 13 s on 16 vCPUs (AMD EPYC).", "Our DFT code, r²SCAN+SOC single point with density of states (11 atoms, 96 k-points, 768-point k-mesh for the density of states): 48 s on 16 vCPUs (AMD EPYC).", "Together these used 95 vCPU-minutes."]}}